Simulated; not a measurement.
{"formula": "MoNi2Pt2", "space_group": "C2/m", "property": "electric field gradients and quadrupole couplings", "method": {"name": "r²SCAN", "program": "our DFT code", "known_error": "These runs use's own PAW data, which differ from the ground state's."}, "notes": ["The gradients are for atoms at rest. Vzz is the tensor's principal value of largest size. A coupling is the size of eQVzz/h, for the isotope's tabulated quadrupole moment Q (Stone, IAEA, INDC(NDS)-0833, 2021).", "Spin–orbit coupling is left out, which can move the gradients at and beside Pt. In our tests it moved some heavy elements' by next to nothing, and Bi's in Bi₂Se₃ by over half.", "We haven't compared a gradient at Pt with measurement, so the known error doesn't cover it."], "caution": "Some of these results are doubtful; see the notes after them.", "structure": {"cell": {"a": 8.289, "b": 3.737, "c": 5.952, "beta": 133.5}, "sites": [["Mo", "2a", 0, 0, 0], ["Ni", "4i", 0.3903, 0, 0.1855], ["Pt", "4i", 0.2051, 0, 0.6136]], "relaxed_in": "r²SCAN", "starting_structure": "a calculated one from the Alexandria database"}, "values": {"sites": {"Mo": {"Vzz_1e21_V_per_m2": 4.6, "asymmetry": 0.41, "isotope": "95Mo", "quadrupole_coupling_size_MHz": 2.44, "highest_NQR_line_MHz": 0.711}, "Ni": {"Vzz_1e21_V_per_m2": -2.39, "asymmetry": 0.59, "isotope": "61Ni", "quadrupole_coupling_size_MHz": 9.36, "highest_NQR_line_MHz": 4.95}, "Pt": {"Vzz_1e21_V_per_m2": -7.83, "asymmetry": 0.43, "Vzz_axis": "at 39° to its shortest bond (to Ni)"}}}, "ground_state": {"method": "r²SCAN", "program": "our DFT code", "energy_above_hull_meV_per_atom": 30, "magnetic_order": "none"}, "notes_on_the_results": {"notes": ["By Löwdin's projections in our DFT code, Pt's d orbitals hold 8.90 electrons, and dxy + dx²−y² − (dxz + dyz)/2 − dz² is −0.05, with z along the axis of Vzz. These counts move charge from anions to cations, so they compare only between sites with like neighbours, and to about 0.03 electron. A positive imbalance makes Vzz more positive, but uneven p orbitals, which aren't counted, often outweigh it.", "The gradient at Pt is what is left of large parts that cancel.", "The gradient at Ni is less sure than the known error says. In our repeats of gradients over 0.3 × 10²¹ V/m² that passed our other checks, our DFT code's and VASP's sizes differed by over a quarter at 17 of 48 sites of Ni, against 4% of the sites of most other elements.", "At Mo and Ni, a coarser mesh of k-points may change the gradient by up to a quarter, or by 0.04 × 10²¹ V/m² where it is small."]}, "run_times": {"this_property": ["Our DFT code, r²SCAN single point with electric field gradients (5 atoms, 6,000 k-points): 40 s on 16 vCPUs (Intel Xeon).", "Our DFT code, r²SCAN single point with electric field gradients on a coarser k-mesh as a check (5 atoms, 2,916 k-points): 1.7 min on 4 vCPUs (Intel Xeon).", "Our DFT code, r²SCAN single point (5 atoms, 1,296 k-points): 32 s on 4 vCPUs (AMD EPYC).", "Together these used 20 vCPU-minutes."]}}